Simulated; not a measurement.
{"formula": "CaBi4O9", "space_group": "P2/c", "property": "relaxed structure and formation energy", "method": {"name": "r²SCAN", "program": "dft", "known_error": "On oxides and halides in our tests, it missed measured formation enthalpies by 0.07 eV per atom and volumes by 1% on average. Its competing phases and elements may have used any of our builds. Put on one zero, their energies agreed within 0.13 meV per atom in nine of ten, but about one magnetic run in fifty ended in another state."}, "notes": ["A learned potential took the relaxation's first steps, and DFT finished it. No distortion of lower symmetry was looked for, except any that an order of spins or orbitals brings, so the crystal may be unstable against one.", "The values with spin–orbit coupling rest on a further run, with no atom moved. All the others leave it out. In our tests on four compounds of Pb, formation energies lay 0.12 eV per atom below measured enthalpies on average without the coupling, and 0.03 below with it.", "The hull is built from a list of measured and predicted phases of these elements, in the same method. Most of those were relaxed by a learned potential and then loosely by DFT, which in a few left the potential's cell as it was.", "Without spin–orbit coupling, which lowers free atoms of Tl, Pb, Bi and Po, the cohesive energy is too high.", "A label such as Bi1 counts that element's sites, in the structure's order.", "The formation energy is relative to fcc Ca, rhombohedral Bi and O₂ molecules.", "Our list of phases has no other structure of this formula, so none was compared.", "The relaxed crystal is itself among the listed phases, one from the Materials Project.", "The gap in r²SCAN is typically 20 to 30% too narrow, by our tests."], "structure": {"cell": {"a": 8.248, "b": 5.712, "c": 11.406, "beta": 129.98}, "sites": [["Ca", "2e", 0, 0.2399, 0.25], ["Bi", "4g", 0.202, 0.2992, 0.0497], ["Bi", "4g", 0.3882, 0.2491, 0.8541], ["O", "2f", 0.5, 0.4274, 0.25], ["O", "4g", 0.1062, 0.4219, 0.6372], ["O", "4g", 0.1792, 0.0747, 0.1744], ["O", "4g", 0.2694, 0.047, 0.9523], ["O", "4g", 0.2896, 0.4846, 0.4449]], "relaxed_in": "r²SCAN", "before_relaxation": {"source": "a calculated one from the Materials Project", "space_group": "P2/c", "cell": {"a": 8.244, "b": 5.684, "c": 11.455, "beta": 130.01}, "sites": [["Ca", "2e", 0, 0.2412, 0.25], ["Bi", "4g", 0.2002, 0.2971, 0.0494], ["Bi", "4g", 0.3938, 0.2502, 0.8566], ["O", "2f", 0.5, 0.4281, 0.25], ["O", "4g", 0.1058, 0.4282, 0.6392], ["O", "4g", 0.1764, 0.0666, 0.1734], ["O", "4g", 0.2773, 0.0433, 0.957], ["O", "4g", 0.2917, 0.483, 0.4464]]}}, "values": {"formation_energy_eV_per_atom": -1.411, "energy_above_hull_meV_per_atom": 26, "cohesive_energy_eV_per_atom": 4.04, "band_gap_eV": 1.44, "gap_is_direct": false, "least_direct_gap_eV": 1.63, "density_g_per_cm3": 8.23, "volume_Å3_per_atom": 14.71, "magnetic_order": "none", "formation_energy_with_spin_orbit_eV_per_atom": -1.276, "band_gap_with_spin_orbit_eV": 1.39, "least_direct_gap_with_spin_orbit_eV": 1.61, "dimensions_of_bonding": 3, "is_polar": false, "nearest_neighbours_Å": {"Bi–O": 2.01, "Ca–O": 2.34}, "neighbours": {"Ca": "8 O at 2.34 to 2.76 Å", "Bi1": "6 O at 2.01 to 2.27 Å", "Bi2": "7 O at 2.23 to 2.77 Å", "O1": "4 Bi (2 at 2.14 and 2 at 2.66 Å, the nearest two 140° apart)", "O2": "3 Bi (1 at 2.13, 1 at 2.26 and 1 at 2.27 Å) and 1 Ca at 2.76 Å", "O3": "2 Bi at 2.01 and 2.46 Å and 1 Ca at 2.34 Å", "O4": "3 Bi (1 at 2.10, 1 at 2.23 and 1 at 2.77 Å, the nearest two 105° apart) and 1 Ca at 2.52 Å", "O5": "3 Bi (1 at 2.14, 1 at 2.27 and 1 at 2.51 Å) and 1 Ca at 2.40 Å"}, "shortest_distances_of_other_pairs_Å": {"Bi–Bi": 3.44, "Ca–Bi": 3.61}, "lowest_mixture_of_other_formulas": [{"formula": "Bi4O7", "space_group": "P-1", "share_of_atoms": 0.393, "formation_energy_eV_per_atom": -1.197, "structure_is_from": "the Materials Project"}, {"formula": "Ca2Bi2O7", "space_group": "Imma", "share_of_atoms": 0.393, "formation_energy_eV_per_atom": -1.86, "structure_is_by_analogy": true}, {"formula": "BiO2", "space_group": "C2/c", "share_of_atoms": 0.214, "formation_energy_eV_per_atom": -1.1, "structure_is_from": "the Materials Project"}], "energy_above_that_mixture_meV_per_atom": 26}, "notes_on_the_results": {"notes": ["Through its 8 O, Ca shares edges with 10 Bi, and corners with 2 Bi. Through its 6 O, Bi1 shares edges with 2 Ca and 4 Bi, and corners with 1 Ca and 4 Bi (Bi–O–Bi 119 to 140°). Through its 7 O, Bi2 shares edges with 3 Ca and 5 Bi, and corners with 4 Bi.", "No moments survive from a start with parallel spins.", "The band gap is indirect, from the zone-boundary point k = (0, 0.5, 0) to the zone-boundary point k = (0.5, 0, 0). The least direct gap lies at the zone-boundary point k = (0, 0.5, 0). Here k is in the reciprocal axes of the conventional cell."]}, "run_times": {"relaxation_and_ground_state": ["The learned potential PET-MAD, first guess at the structure, which DFT may not use (28 atoms): 9 s on 4 vCPUs (Intel Xeon).", "r²SCAN single point, 2 runs (28 atoms): 9 s (18 k-points) and 42 s (24 k-points, spin-polarised) on 4 vCPUs.", "r²SCAN single point (28 atoms, 100 k-points): 11 s on 16 vCPUs (AMD EPYC).", "r²SCAN relaxation (28 atoms, 24 k-points, 9 steps): 19 s on 4 vCPUs (AMD EPYC 9R05).", "r²SCAN single point with band energies, 2 runs (28 atoms, 24 k-points): 6 s (bands at 10 k-points) and 31 s (bands at 48 k-points) on 16 vCPUs (AMD EPYC).", "r²SCAN+SOC single point with band energies (28 atoms, 18 k-points, bands at 11 k-points): 2.3 min on 4 vCPUs (AMD EPYC 7R43).", "Together these used 27 vCPU-minutes."]}}